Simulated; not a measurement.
{"material": "Re(0001) on Zr-ended SrZrO₃(101) (orthorhombic perovskite structure)", "family": "metal films on oxides and halides", "design": {"metal": "Re(0001)", "substrate": "SrZrO3(101):Zr"}, "interface": "Re(0001) on Zr-ended SrZrO₃(101) (orthorhombic perovskite structure)", "metal_structure": "hcp", "model": "A clean film on a clean face, at 0 K. It is strained to a common cell with at least six of its atoms to a layer, and never to a smaller one or a multiple of that, even where the two lattices match, so it usually meets the face at many different sites. The work of adhesion is the work to part them, or twice the metal's surface energy if that is less. The contact angle follows from it by the Young–Dupré equation.", "method": "r²SCAN+rVV10 with PAW at 450 eV, in the DFT code. The learned potential PET-MAD searched for the face's reconstruction and the film's placing, and DFT relaxed the lowest that it found, with the ceramic's lower half held and the film's outer layers rigid. There is no dipole correction. Each material's crystal and surface energy, and an insulator's band edges, were calculated once beforehand, and aren't among this design's timed runs.", "check_against_measurements": {"summary": "The work of adhesion was compared with published wetting, mostly read at second hand (Harding 1970, Ogino 1973, Li 1992, Gladkikh 2015, and others). Nearly all is of liquid drops, whose works were divided by 0.78, the median ratio of the liquids' measured tensions to the calculated surface energies. On 46 pairs, changes were 0.73 J/m² off, against 0.84 for predicting none, but changes of substrate alone were no better than predicting none, and Fe, Co and Ni on silica came out about 1 J/m² too low. So the least change is supported only for a change of metal. A single contact angle, fitted to all pairs, does better, at 0.60. Pairs that reacted in the laboratory were left out, though some are allowed here, such as Ti on MgO. The angle was not scored, and the height and the barrier are unchecked. Three pairs that were found later, on Y₂O₃ and BaTiO₃, were missed by 0.4 to 0.6 J/m², and leave those figures nearly as they are. Only 16 of the listed crystals were compared, so the rest are unchecked, as are films of Sb, Bi and compounds.", "properties": {"work of adhesion": {"bar": "missed, with an error in a change of 0.73 J/m² where at most 0.45 was allowed, and 73% of signs right where 80% were needed", "least_change_taken_as_resolved": "0.8 J/m²"}}, "failed": {"a work of adhesion's change between two substrates": "an error in a change of 0.68 J/m², against a bar of 0.45 and 0.60 for predicting no change"}}, "warnings": ["This face's ending names its highest atoms, or an ionic crystal's highest cation, which needn't make up its whole outer plane."], "work_of_adhesion_J_per_m2": 1.52, "work_to_part_J_per_m2": 1.52, "work_to_part_before_sides_relax_J_per_m2": 2.55, "work_to_part_by_PET_MAD_J_per_m2": 1.25, "given_back_as_sides_relax_J_per_m2": {"film": 0.46, "ceramic": 0.57}, "contact_angle_degrees": 122, "metal_surface_energy_J_per_m2": 3.21, "ceramic_surface_energy_mean_of_both_faces_J_per_m2": 1.44, "first_layer_above_highest_ceramic_atom_angstrom": 2.2, "first_layer_to_nearest_ceramic_atom": {"Re–Sr": {"least_angstrom": 4.3, "mean_angstrom": 4.91, "film_atoms": 21, "film_atoms_near_the_least": 5, "near_means_within_angstrom": 0.35}, "Re–O": {"least_angstrom": 1.95, "mean_angstrom": 2.87, "film_atoms": 21, "film_atoms_near_the_least": 6, "near_means_within_angstrom": 0.35}, "Re–Zr": {"least_angstrom": 2.85, "mean_angstrom": 3.16, "film_atoms": 21, "film_atoms_near_the_least": 14, "near_means_within_angstrom": 0.35}}, "in_the_top_angstrom_of_a_cell_of_the_bare_face": "8 O and 4 Zr", "area_angstrom2": 134.3, "film_principal_strains": [0.0293, -0.0529], "angle_as_laid_between_film_shortest_in_plane_bond_and_face_shortest_repeat_degrees": 0.0, "k_mesh": [3, 2, 1], "electron_barrier_with_HSE06_edges_eV": 1.98, "ceramic_HSE06_gap_on_its_mesh_eV": 5.34, "barrier_range_over_the_middle_atoms_eV": 0.96, "barrier_definition": "The bulk's HSE06 conduction edge, lined up on the electrostatic potential at the slab's middle atoms, less the slab's r²SCAN+rVV10 Fermi level. The range is the span of those atoms' line-ups. That span is between single sites of a thin, relaxed slab, and isn't the mean's error. In 173 test designs the innermost atoms alone moved the mean by at most about 0.25 eV.", "bulk_HSE06_and_r2SCAN_edges_seconds_on_16_CPUs": 61, "crystals": ["SrZrO₃ is indexed in Pnma, with a = 5.824 Å, b = 8.187 Å, c = 5.776 Å, as DFT relaxed it. It started from the Crystallography Open Database's entry 1528398, which PET-MAD relaxed first."], "structure_relaxed_by_PET_MAD": {"cell_angstrom": [[0.0, 8.187, 0.0], [-16.406, 0.0, 0.0], [0.0, 0.0, 26.45]], "elements": ["Sr", "Sr", "Sr", "Sr", "O", "O", "O", "O", "O", "O", "O", "O", "Sr", "Sr", "Sr", "Sr", "O", "O", "O", "O", "O", "O", "O", "O", "Zr", "Zr", "Zr", "Zr", "Zr", "Zr", "Zr", "Zr", "O", "O", "O", "O", "O", "O", "O", "O", "Sr", "Sr", "Sr", "Sr", "O", "O", "O", "O", "O", "O", "O", "O", "Sr", "Sr", "Sr", "Sr", "O", "O", "O", "O", "O", "O", "O", "O", "Zr", "Zr", "Zr", "Zr", "Zr", "Zr", "Zr", "Zr", "O", "O", "O", "O", "O", "O", "O", "O", "Re", "Re", "Re", "Re", "Re", "Re", "Re", "Re", "Re", "Re", "Re", "Re", "Re", "Re", "Re", "Re", "Re", "Re", "Re", "Re", "Re", "Re", "Re", "Re", "Re", "Re", "Re", "Re", "Re", "Re", "Re", "Re", "Re", "Re", "Re", "Re", "Re", "Re", "Re", "Re", "Re", "Re", "Re", "Re", "Re", "Re", "Re", "Re", "Re", "Re", "Re", "Re", "Re", "Re", "Re", "Re", "Re", "Re", "Re", "Re", "Re", "Re", "Re", "Re", "Re", "Re", "Re", "Re", "Re", "Re", "Re", "Re", "Re", "Re", "Re", "Re", "Re", "Re", "Re", "Re", "Re", "Re", "Re", "Re"], "positions_angstrom": [[-2.002, 6.142, 5.512], [-10.205, 6.142, 5.512], [-6.499, 6.141, 5.531], [-14.701, 6.141, 5.531], [-3.818, 3.743, 5.502], [-12.02, 3.743, 5.502], [-3.817, 0.35, 5.502], [-12.02, 0.35, 5.502], [-0.202, 4.5, 5.5], [-8.404, 4.5, 5.5], [-0.201, 7.784, 5.501], [-8.404, 7.784, 5.501], [-5.771, 2.047, 5.718], [-13.973, 2.047, 5.718], [-1.976, 2.047, 5.717], [-10.179, 2.047, 5.717], [-7.9, 2.047, 7.051], [-16.103, 2.047, 7.051], [-6.089, 4.44, 7.231], [-14.292, 4.44, 7.231], [-6.089, 7.843, 7.231], [-14.292, 7.843, 7.231], [-3.619, 6.141, 7.321], [-11.822, 6.141, 7.321], [-8.147, 0.014, 7.489], [-16.35, 0.014, 7.489], [-8.147, 4.08, 7.488], [-16.35, 4.08, 7.488], [-4.026, 8.182, 7.489], [-12.229, 8.182, 7.489], [-4.026, 4.1, 7.489], [-12.229, 4.1, 7.489], [-4.418, 2.047, 7.766], [-12.62, 2.047, 7.766], [-1.981, 3.769, 7.832], [-10.184, 3.769, 7.832], [-1.981, 0.325, 7.832], [-10.184, 0.325, 7.832], [-0.16, 6.141, 7.92], [-8.363, 6.141, 7.92], [-6.202, 6.16, 9.553], [-14.388, 6.115, 9.408], [-2.11, 6.151, 9.478], [-10.282, 6.151, 9.595], [-7.908, 3.759, 9.625], [-15.95, 3.736, 9.564], [-7.793, 0.367, 9.652], [-15.984, 0.382, 9.573], [-4.383, 4.429, 9.584], [-12.444, 4.446, 9.661], [-4.355, 7.822, 9.587], [-12.546, 7.81, 9.668], [-1.805, 2.022, 9.637], [-10.001, 2.069, 9.784], [-6.029, 2.108, 9.687], [-14.206, 2.04, 9.754], [-3.993, 2.006, 11.084], [-12.137, 2.033, 11.169], [-1.927, 4.146, 10.875], [-10.195, 4.061, 11.762], [-1.942, 8.11, 10.947], [-10.174, 8.171, 11.303], [-8.22, 6.153, 11.092], [-16.142, 6.158, 11.128], [-3.878, 8.181, 11.551], [-12.238, 8.25, 11.632], [-8.104, -0.088, 11.683], [-16.382, -0.039, 11.583], [-8.068, 4.183, 11.696], [-16.406, 4.175, 11.556], [-3.835, 4.014, 11.517], [-12.32, 4.044, 11.689], [-0.518, 2.064, 11.952], [-7.924, 2.104, 11.916], [-5.911, 4.32, 11.873], [-14.429, 3.658, 11.93], [-5.918, -0.58, 11.908], [-14.403, 0.501, 11.97], [-3.475, 6.098, 11.951], [-12.519, 6.08, 12.126], [-12.552, 13.452, 14.266], [-12.565, 7.854, 14.444], [-15.002, 6.317, 14.36], [-12.501, 10.607, 14.32], [-14.819, 9.016, 14.144], [-17.318, 7.516, 14.292], [-19.558, 6.004, 13.899], [-14.808, 11.821, 14.089], [-17.294, 10.264, 13.909], [-19.567, 8.774, 14.324], [-22.102, 7.242, 13.945], [-24.315, 5.473, 14.344], [-17.306, 12.971, 14.328], [-19.613, 11.484, 14.405], [-21.915, 9.825, 14.419], [-24.323, 8.156, 14.496], [-26.613, 6.678, 14.352], [-22.063, 12.42, 13.912], [-24.334, 10.753, 14.097], [-26.672, 9.342, 14.297], [-26.605, 12.154, 14.067], [-11.795, 6.488, 16.515], [-11.78, 9.262, 16.506], [-14.177, 7.707, 16.506], [-11.75, 11.99, 16.413], [-14.153, 10.426, 16.377], [-16.472, 8.91, 16.308], [-18.85, 7.284, 16.424], [-14.134, 13.115, 16.408], [-16.469, 11.579, 16.343], [-18.786, 10.039, 16.512], [-21.191, 8.373, 16.486], [-23.442, 6.823, 16.554], [-16.481, 6.144, 16.506], [-18.82, 12.809, 16.527], [-21.178, 11.187, 16.517], [-23.526, 9.609, 16.536], [-25.883, 8.02, 16.546], [-21.16, 5.681, 15.985], [-23.494, 12.268, 16.32], [-25.838, 10.792, 16.336], [-25.853, 5.278, 16.474], [-12.577, 13.293, 18.725], [-12.577, 7.834, 18.725], [-14.92, 6.275, 18.725], [-12.577, 10.563, 18.725], [-14.92, 9.004, 18.725], [-17.264, 7.444, 18.725], [-19.608, 5.885, 18.725], [-14.92, 11.733, 18.725], [-17.264, 10.174, 18.725], [-19.608, 8.614, 18.725], [-21.951, 7.054, 18.725], [-24.295, 5.495, 18.725], [-17.264, 12.903, 18.725], [-19.608, 11.343, 18.725], [-21.951, 9.784, 18.725], [-24.295, 8.224, 18.725], [-26.639, 6.665, 18.725], [-21.951, 12.513, 18.725], [-24.295, 10.953, 18.725], [-26.639, 9.394, 18.725], [-26.639, 12.123, 18.725], [-11.796, 6.535, 20.95], [-11.796, 9.264, 20.95], [-14.139, 7.704, 20.95], [-11.796, 11.993, 20.95], [-14.139, 10.433, 20.95], [-16.483, 8.874, 20.95], [-18.827, 7.314, 20.95], [-14.139, 13.163, 20.95], [-16.483, 11.603, 20.95], [-18.827, 10.044, 20.95], [-21.17, 8.484, 20.95], [-23.514, 6.924, 20.95], [-16.483, 6.145, 20.95], [-18.827, 12.773, 20.95], [-21.17, 11.213, 20.95], [-23.514, 9.654, 20.95], [-25.858, 8.094, 20.95], [-21.17, 5.755, 20.95], [-23.514, 12.383, 20.95], [-25.858, 10.823, 20.95], [-25.858, 5.365, 20.95]]}, "structure_relaxed_by_DFT": {"cell_angstrom": [[0.0, 8.187, 0.0], [-16.406, 0.0, 0.0], [0.0, 0.0, 26.45]], "elements": ["Sr", "Sr", "Sr", "Sr", "O", "O", "O", "O", "O", "O", "O", "O", "Sr", "Sr", "Sr", "Sr", "O", "O", "O", "O", "O", "O", "O", "O", "Zr", "Zr", "Zr", "Zr", "Zr", "Zr", "Zr", "Zr", "O", "O", "O", "O", "O", "O", "O", "O", "Sr", "Sr", "Sr", "Sr", "O", "O", "O", "O", "O", "O", "O", "O", "Sr", "Sr", "Sr", "Sr", "O", "O", "O", "O", "O", "O", "O", "O", "Zr", "Zr", "Zr", "Zr", "Zr", "Zr", "Zr", "Zr", "O", "O", "O", "O", "O", "O", "O", "O", "Re", "Re", "Re", "Re", "Re", "Re", "Re", "Re", "Re", "Re", "Re", "Re", "Re", "Re", "Re", "Re", "Re", "Re", "Re", "Re", "Re", "Re", "Re", "Re", "Re", "Re", "Re", "Re", "Re", "Re", "Re", "Re", "Re", "Re", "Re", "Re", "Re", "Re", "Re", "Re", "Re", "Re", "Re", "Re", "Re", "Re", "Re", "Re", "Re", "Re", "Re", "Re", "Re", "Re", "Re", "Re", "Re", "Re", "Re", "Re", "Re", "Re", "Re", "Re", "Re", "Re", "Re", "Re", "Re", "Re", "Re", "Re", "Re", "Re", "Re", "Re", "Re", "Re", "Re", "Re", "Re", "Re", "Re", "Re"], "positions_angstrom": [[-2.002, 6.142, 5.512], [-10.205, 6.142, 5.512], [-6.499, 6.141, 5.531], [-14.701, 6.141, 5.531], [-3.818, 3.743, 5.502], [-12.02, 3.743, 5.502], [-3.817, 0.35, 5.502], [-12.02, 0.35, 5.502], [-0.202, 4.5, 5.5], [-8.404, 4.5, 5.5], [-0.201, 7.784, 5.501], [-8.404, 7.784, 5.501], [-5.771, 2.047, 5.718], [-13.973, 2.047, 5.718], [-1.976, 2.047, 5.717], [-10.179, 2.047, 5.717], [-7.9, 2.047, 7.051], [-16.103, 2.047, 7.051], [-6.089, 4.44, 7.231], [-14.292, 4.44, 7.231], [-6.089, 7.843, 7.231], [-14.292, 7.843, 7.231], [-3.619, 6.141, 7.321], [-11.822, 6.141, 7.321], [-8.147, 0.014, 7.489], [-16.35, 0.014, 7.489], [-8.147, 4.08, 7.488], [-16.35, 4.08, 7.488], [-4.026, 8.182, 7.489], [-12.229, 8.182, 7.489], [-4.026, 4.1, 7.489], [-12.229, 4.1, 7.489], [-4.418, 2.047, 7.766], [-12.62, 2.047, 7.766], [-1.981, 3.769, 7.832], [-10.184, 3.769, 7.832], [-1.981, 0.325, 7.832], [-10.184, 0.325, 7.832], [-0.16, 6.141, 7.92], [-8.363, 6.141, 7.92], [-6.202, 6.155, 9.534], [-14.361, 6.116, 9.378], [-2.125, 6.158, 9.459], [-10.283, 6.131, 9.598], [-7.899, 3.751, 9.621], [-15.937, 3.708, 9.556], [-7.791, 0.385, 9.638], [-15.984, 0.4, 9.568], [-4.379, 4.456, 9.574], [-12.469, 4.428, 9.636], [-4.35, 7.804, 9.585], [-12.543, 7.814, 9.642], [-1.792, 2.014, 9.637], [-10.023, 2.065, 9.782], [-6.024, 2.11, 9.702], [-14.195, 2.028, 9.76], [-3.966, 2.013, 11.078], [-12.143, 2.017, 11.193], [-1.919, 4.158, 10.87], [-10.206, 4.091, 11.665], [-1.932, 8.093, 10.943], [-10.178, 8.141, 11.298], [-8.191, 6.155, 11.08], [-16.132, 6.15, 11.058], [-3.88, 8.186, 11.54], [-12.255, 8.21, 11.608], [-8.106, -0.078, 11.64], [-16.369, -0.078, 11.552], [-8.106, 4.19, 11.666], [-16.394, 4.196, 11.51], [-3.832, 4.027, 11.494], [-12.326, 4.045, 11.652], [-0.488, 2.057, 11.939], [-7.962, 2.102, 11.914], [-5.918, 4.303, 11.851], [-14.429, 3.65, 11.931], [-5.932, -0.491, 11.912], [-14.39, 0.443, 11.942], [-3.532, 6.098, 11.974], [-12.554, 6.072, 12.031], [-12.56, 13.445, 14.256], [-12.595, 7.838, 14.437], [-15.034, 6.289, 14.345], [-12.538, 10.583, 14.324], [-14.866, 8.989, 14.19], [-17.348, 7.525, 14.311], [-19.591, 6.015, 13.94], [-14.828, 11.822, 14.092], [-17.308, 10.274, 13.845], [-19.575, 8.792, 14.32], [-22.078, 7.228, 13.983], [-24.305, 5.447, 14.367], [-17.338, 12.943, 14.338], [-19.629, 11.475, 14.406], [-21.933, 9.887, 14.406], [-24.302, 8.155, 14.486], [-26.612, 6.668, 14.331], [-22.084, 12.438, 13.887], [-24.384, 10.732, 14.097], [-26.687, 9.321, 14.28], [-26.63, 12.137, 14.102], [-11.813, 6.48, 16.449], [-11.808, 9.243, 16.443], [-14.189, 7.701, 16.458], [-11.795, 11.966, 16.364], [-14.182, 10.434, 16.357], [-16.5, 8.907, 16.307], [-18.873, 7.285, 16.403], [-14.146, 13.121, 16.388], [-16.49, 11.585, 16.304], [-18.814, 10.032, 16.461], [-21.218, 8.361, 16.407], [-23.451, 6.788, 16.481], [-16.485, 6.152, 16.456], [-18.833, 12.805, 16.49], [-21.202, 11.174, 16.473], [-23.56, 9.582, 16.501], [-25.892, 7.996, 16.472], [-21.154, 5.638, 16.041], [-23.525, 12.242, 16.328], [-25.876, 10.762, 16.323], [-25.883, 5.254, 16.413], [-12.586, 13.3, 18.709], [-12.586, 7.842, 18.709], [-14.93, 6.283, 18.709], [-12.586, 10.571, 18.709], [-14.93, 9.012, 18.709], [-17.274, 7.452, 18.709], [-19.617, 5.893, 18.709], [-14.93, 11.741, 18.709], [-17.274, 10.181, 18.709], [-19.617, 8.622, 18.709], [-21.961, 7.062, 18.709], [-24.305, 5.503, 18.709], [-17.274, 12.911, 18.709], [-19.617, 11.351, 18.709], [-21.961, 9.792, 18.709], [-24.305, 8.232, 18.709], [-26.648, 6.672, 18.709], [-21.961, 12.521, 18.709], [-24.305, 10.961, 18.709], [-26.648, 9.402, 18.709], [-26.648, 12.131, 18.709], [-11.805, 6.542, 20.934], [-11.805, 9.272, 20.934], [-14.149, 7.712, 20.934], [-11.805, 12.001, 20.934], [-14.149, 10.441, 20.934], [-16.492, 8.882, 20.934], [-18.836, 7.322, 20.934], [-14.149, 13.17, 20.934], [-16.492, 11.611, 20.934], [-18.836, 10.051, 20.934], [-21.18, 8.492, 20.934], [-23.524, 6.932, 20.934], [-16.492, 6.153, 20.934], [-18.836, 12.781, 20.934], [-21.18, 11.221, 20.934], [-23.524, 9.662, 20.934], [-25.867, 8.102, 20.934], [-21.18, 5.763, 20.934], [-23.524, 12.391, 20.934], [-25.867, 10.831, 20.934], [-25.867, 5.373, 20.934]]}, "run_times": ["search of a film's placings with PET-MAD (164 atoms): 132 s on 16 vCPUs (AMD EPYC).", "r²SCAN+rVV10 relaxation of a slab, 5 runs (80 to 164 atoms): 88 to 826 s each on 16 vCPUs (AMD EPYC, Intel Xeon).", "r²SCAN+rVV10 levels of a slab (164 atoms): 135 s on 16 vCPUs (AMD EPYC)."]}